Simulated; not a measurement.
{"material": "YLuO₃/SrZr₀.₂₅Ti₀.₇₅O₃ on YLuO₃(001)", "family": "junctions of perovskite oxides", "design": {"substrate": "YLuO3", "face": "001", "first": "YLuO3", "second": "SrZr0.25Ti0.75O3"}, "junction": "YLuO₃/SrZr₀.₂₅Ti₀.₇₅O₃ on YLuO₃(001)", "structure": "perovskite", "substrate": "YLuO₃", "face": "(001)", "method": {"program": "dft", "version": "0.2.0 for most permittivities and relaxations of superlattices", "settings": "PAW at 520 eV. Each layer is relaxed in r²SCAN as a strained bulk crystal. Its band edges are those of a dielectric-dependent hybrid, which is PBE0 with its share of exact exchange set once to the inverse of the layer's electronic permittivity in r²SCAN. r²SCAN adds the shifts from a finer k-mesh and from spin–orbit coupling. The potentials at the atoms of an r²SCAN superlattice line up the two layers, whose middles are held while the interfaces relax, and the barriers are the mean of its two interfaces'."}, "check_against_measurements": {"summary": "The barrier for holes was compared with five measured junctions (Schafranek et al., 2011; Treske et al., 2015; Baniecki et al., 2017; Kim et al., 2019; Hoffmann et al., 2026), which are too few for a verdict. Two of the five are photoemission values that their authors think 0.3 and 0.4 eV too small, and two more junctions were left out since laboratories disagree. Its mean error was 0.58 eV in a value, more than the measured values' mean size of 0.34 eV, and 0.43 eV in a change between two junctions, which beats predicting no change (0.73 eV) only through one of the five. Two barriers calculated as 1.1 eV were measured as 0.16 and 0.30 eV, and one calculated as −0.54 eV as 0.15 eV. HSE06, which hadn't been chosen beforehand, did better on the same five, with 0.37 eV in a value and 0.16 eV in a change. The barrier for electrons did worse than predicting no change, with a mean error of 1.2 eV on six junctions, whose values were derived from valence offsets and gaps, or from tunnelling fits that their authors call underestimates (Kim et al., 2017 and 2019; Cho et al., 2021). Alloys and the gaps are unchecked.", "properties": {"barrier for holes": {"bar": "missed, with too few cases, an error in a change of 0.43 eV, against a bar of 0.35 and 0.73 for predicting no change, and an error in a value of 0.58 eV, against a bar of 0.17", "least_change_taken_as_resolved": "0.75 eV"}}, "failed": {"barrier for electrons": "an error in a change of 0.83 eV, against a bar of 0.13 and 0.27 for predicting no change"}}, "warnings": "An alloy is one small ordered cell, the interfaces are undoped, and the atoms don't vibrate. Whether a layer could be grown, or would relax its strain, separate or take another structure, is untested. Each bulk layer keeps a centre of inversion, so a ferroelectric is calculated unpolarised. The superlattice's free planes can polarise. In five junctions with a titanate, barring their moves in the plane changed the r²SCAN line-up by up to 0.05 eV. Relaxed in the DFT code's r²SCAN, eleven alloys' lattice constants lay from 0.1% below to 0.8% above the interpolated ones, so an alloy's strains can be out by that much. Two B cations in equal amounts are in rock-salt order, whose gap may be far from a random alloy's. The layers share an AO plane at one interface and a BO₂ plane at the other, and the barriers are the mean of the two. Those planes leave no charge even where the cations' valences differ, so any electron gas is left out.", "definitions": "The barrier for electrons is the second layer's conduction edge less the first's, and that for holes is the first's valence edge less the second's. Of the four methods, the last is the result, and the only one that the check against measurements speaks of. The substrate only sets the lattice in the plane. Strain is positive under tension, against a lattice that in an alloy is interpolated linearly between calculated ones.", "barriers_from_the_first_layer_into_the_second_eV": {"r²SCAN": {"electrons": -3.075, "holes": 0.667}, "HSE06": {"electrons": -2.835, "holes": 0.414}, "dielectric-dependent hybrid": {"electrons": -2.998, "holes": 0.124}, "that hybrid with spin–orbit coupling": {"electrons": -2.997, "holes": 0.291}}, "calculated_alignment": "staggered (type II)", "layers": [{"material": "YLuO₃", "is_an_ordered_model_of_an_alloy": false, "strains_along_the_cell_vectors_in_the_plane_percent": [0.0, 0.0], "principal_strains_in_the_plane_percent": [0.0, 0.0], "strain_along_the_growth_percent": 0.63, "mean_bonds_A": {"Lu–O": 2.209}, "warning": "The spin–orbit shift of a valence edge with Lu 4f in it is r²SCAN's, and is too large. In LaLuO₃ the DFT code gives 0.21 eV in r²SCAN, and 0.04 eV in the hybrid itself.", "mean_B_O_B_angles_degrees": {"in the plane": 136.9, "across the plane": 130.7}, "electronic_permittivity_r2scan": 4.14, "share_of_exact_exchange": 0.242, "orbitals_of_the_edges_r2scan": {"valence": {"O 2p": 0.752, "Lu 5p": 0.006, "Lu 4f": 0.241}, "conduction": {"O 2s": 0.219, "O 2p": 0.021, "Lu 5s": 0.011, "Lu 6s": 0.179, "Lu 5d": 0.042, "Y 4s": 0.012, "Y 5s": 0.337, "Y 4d": 0.179}}, "gap_eV": {"r²SCAN": 4.754, "HSE06": 5.878, "dielectric-dependent hybrid": 6.524, "that hybrid with spin–orbit coupling": 6.357}, "structure_before_relaxing_A": {"symbols": ["O", "O", "O", "O", "O", "O", "O", "O", "O", "O", "O", "O", "Lu", "Lu", "Lu", "Lu", "Y", "Y", "Y", "Y"], "cell": [[5.754, 0.0, 0.0], [0.0, 5.754, 0.0], [0.0, 0.0, 8.137]], "positions": [[1.29465, 1.58235, -0.203435], [4.17165, 1.29465, 0.203435], [1.58235, 4.45935, -0.203435], [4.45935, 4.17165, 0.203435], [0.287686, 0.0, 2.03425], [2.589314, 2.877, 2.03425], [1.29465, 1.58235, 4.271935], [4.17165, 1.29465, 3.865065], [1.58235, 4.45935, 4.271935], [4.45935, 4.17165, 3.865065], [-0.287686, 0.0, 6.10275], [3.164686, 2.877, 6.10275], [0.0, 0.0, 0.0], [2.877, 2.877, 0.0], [0.0, 0.0, 4.0685], [2.877, 2.877, 4.0685], [2.877, 0.0, 2.03425], [0.0, 2.877, 2.03425], [2.877, 0.0, 6.10275], [0.0, 2.877, 6.10275]]}, "structure_after_relaxing_A": {"symbols": ["O", "O", "O", "O", "O", "O", "O", "O", "O", "O", "O", "O", "Lu", "Lu", "Lu", "Lu", "Y", "Y", "Y", "Y"], "cell": [[5.754, 0.0, 0.0], [0.0, 5.754, 0.0], [0.0, 0.0, 8.188129]], "positions": [[1.07501, 1.805122, 7.572937], [3.95201, 1.071878, 0.615192], [1.80199, 4.682122, 7.572937], [4.67899, 3.948878, 0.615192], [0.831812, 0.434694, 2.047032], [2.045188, 3.311694, 2.047032], [1.07501, 1.805122, 4.709257], [3.95201, 1.071878, 3.478872], [1.80199, 4.682122, 4.709257], [4.67899, 3.948878, 3.478872], [4.922188, -0.434694, 6.141097], [3.708812, 2.442306, 6.141097], [0.0, -0.0, -0.0], [2.877, 2.877, -0.0], [-0.0, -0.0, 4.094065], [2.877, 2.877, 4.094065], [2.959357, -0.292534, 2.047032], [-0.082357, 2.584466, 2.047032], [2.794643, 0.292534, 6.141097], [0.082357, 3.169534, 6.141097]]}}, {"material": "SrZr₀.₂₅Ti₀.₇₅O₃", "is_an_ordered_model_of_an_alloy": true, "strains_along_the_cell_vectors_in_the_plane_percent": [2.82, 2.82], "principal_strains_in_the_plane_percent": [2.82, 2.82], "strain_along_the_growth_percent": -1.51, "mean_bonds_A": {"Zr–O": 2.087, "Ti–O": 1.995}, "mean_B_O_B_angles_degrees": {"in the plane": 169.2, "across the plane": 164.4}, "electronic_permittivity_r2scan": 5.27, "share_of_exact_exchange": 0.19, "orbitals_of_the_edges_r2scan": {"valence": {"O 2p": 0.992}, "conduction": {"O 2p": 0.012, "Ti 3d": 0.984}}, "gap_eV": {"r²SCAN": 2.345, "HSE06": 3.456, "dielectric-dependent hybrid": 3.651, "that hybrid with spin–orbit coupling": 3.65}, "structure_before_relaxing_A": {"symbols": ["O", "O", "O", "O", "O", "O", "O", "O", "O", "O", "O", "O", "Zr", "Ti", "Ti", "Ti", "Sr", "Sr", "Sr", "Sr"], "cell": [[5.754, 0.0, 0.0], [0.0, 5.754, 0.0], [0.0, 0.0, 7.782888]], "positions": [[1.29465, 1.58235, -0.194571], [4.17165, 1.29465, 0.194571], [1.58235, 4.45935, -0.194571], [4.45935, 4.17165, 0.194571], [0.287702, 0.0, 1.945722], [2.589298, 2.877, 1.945722], [1.29465, 1.58235, 4.086014], [4.17165, 1.29465, 3.696873], [1.58235, 4.45935, 4.086014], [4.45935, 4.17165, 3.696873], [-0.287702, 0.0, 5.837166], [3.164702, 2.877, 5.837166], [0.0, 0.0, 0.0], [2.877, 2.877, 0.0], [0.0, 0.0, 3.891444], [2.877, 2.877, 3.891444], [2.877, 0.0, 1.945722], [0.0, 2.877, 1.945722], [2.877, 0.0, 5.837166], [0.0, 2.877, 5.837166]]}, "structure_after_relaxing_A": {"symbols": ["O", "O", "O", "O", "O", "O", "O", "O", "O", "O", "O", "O", "Zr", "Ti", "Ti", "Ti", "Sr", "Sr", "Sr", "Sr"], "cell": [[5.754, 0.0, 0.0], [0.0, 5.754, 0.0], [0.00286, -0.008101, 7.794648]], "positions": [[1.416958, 1.542693, 7.596763], [4.201432, 1.411511, 0.177523], [1.555428, 4.334388, 7.617125], [4.339902, 4.203206, 0.197885], [0.280726, 0.023575, 2.026582], [2.626181, 2.871858, 1.968779], [1.438644, 1.440838, 4.078743], [4.313251, 1.433588, 3.73404], [1.443608, 4.312311, 4.060608], [4.318216, 4.305061, 3.715905], [5.476134, -0.031676, 5.768066], [3.130678, 2.874041, 5.825869], [-0.0, -0.0, 0.0], [2.877, 2.877, 0.0], [0.00143, -0.004051, 3.897324], [2.87843, 2.872949, 3.897324], [2.878019, -0.02569, 2.004229], [-0.003208, 2.852802, 2.006121], [2.878841, 0.017589, 5.790419], [0.006068, 2.893097, 5.788527]]}}], "superlattice": {"thicknesses_A": {"SrZr₀.₂₅Ti₀.₇₅O₃": 21.4, "YLuO₃": 26.6}, "atoms_held": [1, 3, 6, 8, 11, 14, 17, 20, 23, 26, 29, 31, 34, 36, 39, 42, 45, 48, 51, 53, 56, 59, 63, 66, 70, 73, 76, 79, 82, 85, 89, 92, 95, 98, 102, 105, 108, 111, 115, 118], "structure_before_relaxing_A": {"symbols": ["O", "O", "O", "O", "O", "O", "O", "O", "O", "O", "O", "O", "O", "O", "O", "O", "O", "O", "O", "O", "O", "O", "O", "O", "O", "O", "O", "O", "O", "O", "O", "O", "O", "Zr", "Zr", "Zr", "Ti", "Ti", "Ti", "Ti", "Ti", "Ti", "Ti", "Ti", "Sr", "Sr", "Sr", "Sr", "Sr", "Sr", "Sr", "Sr", "Sr", "Sr", "Sr", "O", "O", "O", "O", "O", "O", "O", "O", "O", "O", "O", "O", "O", "O", "O", "O", "O", "O", "O", "O", "O", "O", "O", "O", "O", "O", "O", "O", "O", "O", "O", "O", "O", "O", "O", "O", "O", "O", "O", "Lu", "Lu", "Lu", "Lu", "Lu", "Lu", "Lu", "Lu", "Lu", "Lu", "Lu", "Lu", "Lu", "Y", "Y", "Y", "Y", "Y", "Y", "Y", "Y", "Y", "Y", "Y", "Y", "Y"], "cell": [[5.754, 0.0, 0.0], [0.0, 5.754, 0.0], [0.007865, -0.022278, 48.046701]], "positions": [[1.421963, 1.528516, 47.848816], [1.416958, 1.542693, 7.596763], [1.419818, 1.534592, 15.391411], [4.204292, 1.40341, 7.972171], [4.207152, 1.395309, 15.766819], [1.560433, 4.320211, 47.869178], [1.555428, 4.334388, 7.617125], [1.558288, 4.326287, 15.411773], [4.342762, 4.195105, 7.992533], [4.345622, 4.187004, 15.787181], [0.280726, 0.023575, 2.026582], [0.283586, 0.015474, 9.82123], [0.286446, 0.007373, 17.615878], [2.626181, 2.871858, 1.968779], [2.629041, 2.863757, 9.763427], [2.631901, 2.855656, 17.558075], [1.438644, 1.440838, 4.078743], [1.441504, 1.432737, 11.873391], [1.444364, 1.424636, 19.668039], [4.313251, 1.433588, 3.73404], [4.316111, 1.425487, 11.528688], [4.318971, 1.417386, 19.323336], [1.443608, 4.312311, 4.060608], [1.446468, 4.30421, 11.855256], [1.449328, 4.296109, 19.649904], [4.318216, 4.305061, 3.715905], [4.321076, 4.29696, 11.510553], [4.323936, 4.288859, 19.305201], [5.476134, 5.722324, 5.768066], [5.478994, 5.714223, 13.562714], [3.130678, 2.874041, 5.825869], [3.133538, 2.86594, 13.620517], [3.136398, 2.857839, 21.415165], [0.0, 0.0, -0.0], [0.00286, 5.745899, 7.794648], [0.00572, 5.737798, 15.589296], [2.87986, 2.868899, 7.794648], [2.88272, 2.860798, 15.589296], [0.00143, 5.749949, 3.897324], [0.00429, 5.741848, 11.691972], [0.00715, 5.733747, 19.48662], [2.87843, 2.872949, 3.897324], [2.88129, 2.864848, 11.691972], [2.88415, 2.856747, 19.48662], [2.878019, 5.72831, 2.004229], [2.880879, 5.720209, 9.798877], [2.883739, 5.712108, 17.593525], [5.750792, 2.852802, 2.006121], [5.753652, 2.844701, 9.800769], [5.756512, 2.8366, 17.595417], [2.878841, 0.017589, 5.790419], [2.881701, 0.009488, 13.585067], [0.006068, 2.893097, 5.788527], [0.008928, 2.884996, 13.583175], [0.011788, 2.876895, 21.377823], [1.082875, 1.782844, 22.867122], [1.082875, 1.782844, 31.055251], [1.082875, 1.782844, 39.24338], [3.959875, 1.0496, 24.097506], [3.959875, 1.0496, 32.285635], [3.959875, 1.0496, 40.473764], [3.95201, 1.071878, 0.615192], [1.809855, 4.659844, 22.867122], [1.809855, 4.659844, 31.055251], [1.809855, 4.659844, 39.24338], [4.686855, 3.9266, 24.097506], [4.686855, 3.9266, 32.285635], [4.686855, 3.9266, 40.473764], [4.67899, 3.948878, 0.615192], [0.839677, 0.412416, 25.529346], [0.839677, 0.412416, 33.717475], [0.839677, 0.412416, 41.905604], [2.053053, 3.289416, 25.529346], [2.053053, 3.289416, 33.717475], [2.053053, 3.289416, 41.905604], [1.082875, 1.782844, 28.191571], [1.082875, 1.782844, 36.3797], [1.082875, 1.782844, 44.567829], [3.959875, 1.0496, 26.961186], [3.959875, 1.0496, 35.149315], [3.959875, 1.0496, 43.337444], [1.809855, 4.659844, 28.191571], [1.809855, 4.659844, 36.3797], [1.809855, 4.659844, 44.567829], [4.686855, 3.9266, 26.961186], [4.686855, 3.9266, 35.149315], [4.686855, 3.9266, 43.337444], [4.930053, 5.297028, 21.435282], [4.930053, 5.297028, 29.623411], [4.930053, 5.297028, 37.81154], [4.930053, 5.297028, 45.999669], [3.716677, 2.420028, 29.623411], [3.716677, 2.420028, 37.81154], [3.716677, 2.420028, 45.999669], [0.007865, 5.731722, 23.482314], [0.007865, 5.731722, 31.670443], [0.007865, 5.731722, 39.858572], [2.884865, 2.854722, 23.482314], [2.884865, 2.854722, 31.670443], [2.884865, 2.854722, 39.858572], [2.877, 2.877, -0.0], [0.007865, 5.731722, 27.576379], [0.007865, 5.731722, 35.764508], [0.007865, 5.731722, 43.952637], [2.884865, 2.854722, 27.576379], [2.884865, 2.854722, 35.764508], [2.884865, 2.854722, 43.952637], [2.967222, 5.439188, 25.529346], [2.967222, 5.439188, 33.717475], [2.967222, 5.439188, 41.905604], [5.679508, 2.562188, 25.529346], [5.679508, 2.562188, 33.717475], [5.679508, 2.562188, 41.905604], [2.802508, 0.270256, 21.435282], [2.802508, 0.270256, 29.623411], [2.802508, 0.270256, 37.81154], [2.802508, 0.270256, 45.999669], [0.090222, 3.147256, 29.623411], [0.090222, 3.147256, 37.81154], [0.090222, 3.147256, 45.999669]]}, "structure_after_relaxing_A": {"symbols": ["O", "O", "O", "O", "O", "O", "O", "O", "O", "O", "O", "O", "O", "O", "O", "O", "O", "O", "O", "O", "O", "O", "O", "O", "O", "O", "O", "O", "O", "O", "O", "O", "O", "Zr", "Zr", "Zr", "Ti", "Ti", "Ti", "Ti", "Ti", "Ti", "Ti", "Ti", "Sr", "Sr", "Sr", "Sr", "Sr", "Sr", "Sr", "Sr", "Sr", "Sr", "Sr", "O", "O", "O", "O", "O", "O", "O", "O", "O", "O", "O", "O", "O", "O", "O", "O", "O", "O", "O", "O", "O", "O", "O", "O", "O", "O", "O", "O", "O", "O", "O", "O", "O", "O", "O", "O", "O", "O", "O", "Lu", "Lu", "Lu", "Lu", "Lu", "Lu", "Lu", "Lu", "Lu", "Lu", "Lu", "Lu", "Lu", "Y", "Y", "Y", "Y", "Y", "Y", "Y", "Y", "Y", "Y", "Y", "Y", "Y"], "cell": [[5.754, 0.0, 0.0], [0.0, 5.754, 0.0], [0.007865, -0.022278, 48.046701]], "positions": [[1.131707, 1.584592, 47.468568], [1.416958, 1.542693, 7.596763], [1.541814, 1.402319, 15.422775], [4.204292, 1.40341, 7.972171], [4.338425, 1.529952, 15.784849], [1.682904, 4.539421, 47.429747], [1.555428, 4.334388, 7.617125], [1.419926, 4.192457, 15.384047], [4.342762, 4.195105, 7.992533], [4.203174, 4.321821, 15.768329], [0.265958, 0.053042, 1.977325], [0.283586, 0.015474, 9.82123], [0.322084, -0.110822, 17.634144], [2.571514, 2.921056, 2.057049], [2.629041, 2.863757, 9.763427], [2.590829, 2.884376, 17.557253], [1.396172, 1.384506, 4.114989], [1.441504, 1.432737, 11.873391], [1.275032, 1.450793, 19.750318], [4.261464, 1.437993, 3.748334], [4.316111, 1.425487, 11.528688], [4.233055, 1.279935, 19.158484], [1.397204, 4.349728, 4.100802], [1.446468, 4.30421, 11.855256], [1.788146, 4.469255, 19.843154], [4.307587, 4.243068, 3.749184], [4.321076, 4.29696, 11.510553], [4.489523, 4.142033, 19.212164], [5.435729, 5.72629, 5.771205], [5.478994, 5.714223, 13.562714], [3.109068, 2.868686, 5.855456], [3.133538, 2.86594, 13.620517], [3.401751, 2.601011, 21.271579], [-0.102368, -0.041087, -0.10674], [0.00286, 5.745899, 7.794648], [-0.000745, 5.754938, 15.612596], [2.87986, 2.868899, 7.794648], [2.879131, 2.894645, 15.601205], [0.165663, 5.732959, 3.920111], [0.00429, 5.741848, 11.691972], [-0.115236, 5.941434, 19.526724], [3.055998, 2.852478, 3.898623], [2.88129, 2.864848, 11.691972], [3.013266, 3.10021, 19.491755], [2.878356, 5.674094, 2.139955], [2.880879, 5.720209, 9.798877], [2.830315, 5.793434, 17.523559], [5.857767, 2.801304, 2.147437], [5.753652, 2.844701, 9.800769], [5.79952, 2.898909, 17.496752], [2.918358, 0.016264, 5.845899], [2.881701, 0.009488, 13.585067], [0.050019, 2.895, 5.847981], [0.008928, 2.884996, 13.583175], [0.08415, 3.125997, 21.350166], [1.327361, 1.650644, 22.76639], [1.082875, 1.782844, 31.055251], [1.078798, 1.775487, 39.231918], [4.160947, 1.182972, 24.074674], [3.959875, 1.0496, 32.285635], [3.974588, 1.052941, 40.441004], [3.850144, 0.854086, 0.150686], [2.012911, 4.771541, 22.893366], [1.809855, 4.659844, 31.055251], [1.798643, 4.641879, 39.215048], [4.75872, 3.969744, 24.001212], [4.686855, 3.9266, 32.285635], [4.659962, 3.94165, 40.461976], [4.876921, 3.801626, 0.181164], [0.923256, 0.453598, 25.519263], [0.839677, 0.412416, 33.717475], [0.892617, 0.420672, 41.887497], [2.045376, 3.336706, 25.481047], [2.053053, 3.289416, 33.717475], [2.023517, 3.294322, 41.889572], [1.074493, 1.816291, 28.173426], [1.082875, 1.782844, 36.3797], [1.152755, 1.720051, 44.647877], [4.014548, 1.134774, 26.87604], [3.959875, 1.0496, 35.149315], [4.060106, 1.1071, 43.242303], [1.774376, 4.656885, 28.231711], [1.809855, 4.659844, 36.3797], [1.824027, 4.62821, 44.59175], [4.613343, 4.033521, 26.846842], [4.686855, 3.9266, 35.149315], [4.65629, 3.971642, 43.276519], [5.112566, 5.647304, 21.336953], [4.925091, 5.308569, 29.603992], [4.930053, 5.297028, 37.81154], [4.982464, 5.317133, 45.955199], [3.715818, 2.433735, 29.599007], [3.716677, 2.420028, 37.81154], [3.728651, 2.419988, 45.916941], [0.150026, 5.74868, 23.480091], [0.007865, 5.731722, 31.670443], [0.025722, 5.724307, 39.851547], [2.89294, 2.89703, 23.474218], [2.884865, 2.854722, 31.670443], [2.866968, 2.848351, 39.853238], [2.976042, 2.867775, -0.094077], [0.02811, 5.758717, 27.545074], [0.007865, 5.731722, 35.764508], [0.060428, 5.717849, 43.909384], [2.868831, 2.892544, 27.53665], [2.884865, 2.854722, 35.764508], [2.880838, 2.840473, 43.915352], [3.066239, 5.484642, 25.416967], [2.967222, 5.439188, 33.717475], [3.028706, 5.425019, 41.888928], [5.635225, 2.576877, 25.504473], [5.679508, 2.562188, 33.717475], [5.638263, 2.548191, 41.873837], [2.756553, 0.379735, 21.3322], [2.802254, 0.278405, 29.62776], [2.802508, 0.270256, 37.81154], [2.777953, 0.275786, 46.049278], [0.104296, 3.163786, 29.630368], [0.090222, 3.147256, 37.81154], [0.109501, 3.119974, 46.053361]]}}, "run_times": ["r²SCAN relaxation of a strained layer in the DFT code, 4 runs (20 atoms): 47 to 151 s each on 16 vCPUs (AMD EPYC, Intel Xeon).", "r²SCAN bands and permittivity of a strained layer in the DFT code, 2 runs (20 atoms): 81 to 135 s each on 16 vCPUs (AMD EPYC, Intel Xeon).", "r²SCAN, HSE06, dielectric-dependent hybrid and spin–orbit levels of a strained layer in the DFT code, 2 runs (20 atoms): 179 to 340 s each on 16 vCPUs (Intel Xeon).", "r²SCAN relaxation of the superlattice (120 atoms): 402 s on 16 vCPUs (AMD EPYC)."]}